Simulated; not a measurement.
{"formula": "Nd2As4O9", "space_group": "P-1", "property": "lattice thermal conductivity", "of": {"temperature_K": 600}, "method": {"name": "the phonons' Boltzmann equation with three-phonon, four-phonon and isotope scattering, and wave-like tunnelling between branches, on forces from r²SCAN", "program": "Our DFT code, phono3py 4.13 and FourPhonon 1.3, with our own scripts for the force constants", "known_error": "In our tests near 300 K, some in PBEsol, crystals that were too anharmonic for this method or had imaginary modes came out at 0.3 to 4 times the measured value."}, "notes": ["The crystal is taken as perfectly ordered, and any mixing of its elements on one kind of site, as in a solid solution, would usually lower the conductivity, and greatly if their masses differ widely.", "An element's sites are numbered in the order in which the structure lists them.", "Wavevectors q are in the reciprocal axes of the conventional cell.", "Our tests of these vibrations against measurement had no crystal with a partly filled 4f shell in the core.", "The remaining notes are on the crystal's structure and ground state.", "Nd is calculated as trivalent, with its 4f electrons held in the core, so their moment and levels are left out. Its PAW file is pslibrary's, regenerated with an added f projector that was set by agreement with VASP.", "The gap in r²SCAN is usually too narrow, but the 4f levels that are left out, above all Pr's and Tb's, can really lie inside a wide gap, and make the real one narrower still."], "caution": "Some of these results are doubtful; see the notes after them.", "values": {"conductivity_W_per_m_K": null}, "structure": {"cell": {"a": 6.911, "b": 7.686, "c": 9.709, "alpha": 96.06, "beta": 104.14, "gamma": 104.46}, "sites": [["Nd", "2i", 0.2198, 0.0321, 0.4054], ["Nd", "2i", 0.2485, 0.5574, 0.3809], ["As", "2i", 0.1774, 0.2767, 0.0644], ["As", "2i", 0.2515, 0.4208, 0.7123], ["As", "2i", 0.3077, 0.8482, 0.7049], ["As", "2i", 0.3179, 0.7394, 0.0827], ["O", "2i", 0.0034, 0.2761, 0.6709], ["O", "2i", 0.1013, 0.8157, 0.9932], ["O", "2i", 0.1281, 0.9554, 0.6274], ["O", "2i", 0.1388, 0.6032, 0.6423], ["O", "2i", 0.1794, 0.516, 0.1152], ["O", "2i", 0.2219, 0.2512, 0.2438], ["O", "2i", 0.3436, 0.3691, 0.5616], ["O", "2i", 0.3621, 0.8358, 0.2602], ["O", "2i", 0.409, 0.8336, 0.5532]], "relaxed_in": "r²SCAN", "starting_structure": "a calculated one from the Materials Project"}, "ground_state": {"method": "r²SCAN", "program": "our DFT code", "energy_above_hull_meV_per_atom": 1, "magnetic_order_without_4f_moments": "none"}, "notes_on_the_results": {"notes": ["The conductivity isn't settled, since at 600 K the calculated widths of its phonons are on average 22.7% of their frequencies, counting none as over 100%, and we trust this perturbation theory only up to 8%. Without four-phonon scattering, whose calculated rates are unsure once they are so high, the mean width would be 7.3%. The fitted force constants give no imaginary phonon.", "The solution itself came to 0.66 W/(m K), as a mean over directions. That and the figures below may be far off, and count as no values. In our tests, crystals that were too anharmonic mostly came out at 0.4 to 0.9 times their measured conductivities, but CuI at 4 times. The force constants were fitted to the forces in 142 randomly displaced supercells, with Born charges found by perturbation theory in our DFT code with r²SCAN.", "By direction, the solution came to 0.69 W/(m K) along a, 0.68 along b and 0.57 along c, and its principal values are 0.54, 0.67 and 0.76. The lowest lies 26° from c.", "The heat capacity is 2.42 MJ/(m³ K). In displacements as large as classical thermal motion's, the cubic forces are 21% of the harmonic ones. The strongest bonds set that figure, which says little of a loosely held atom. Over all the modes, most of which carry little heat, the phonons' widths are on average 22.7% of their frequencies, and would be 7.3% without four-phonon scattering. Four-phonon collisions make 45% of the scattering of those that carry the heat.", "Half of the heat is carried by phonons below 122 cm⁻¹, and nine tenths below 651, in a spectrum that reaches 841. Half is carried by free paths of over 0.30 nm, in modes that hold 4.7% of the heat capacity. Half is carried by phonons that are faster than 1.3 km/s, and half by those that live longer than 0.29 ps. These medians follow whichever modes still carry the heat, so more scattering can raise them.", "By frequency, in steps of 100 cm⁻¹ from zero, the shares of the heat are 46, 16, 10, 8, 4, 3 and 8%, with 5% above 700. By branch, counted from the lowest at each wavevector, the first 6 carry 10, 15, 3, 8, 2 and 3%, and the other 84 together 60%.", "These are the 8 modes with the largest shares of the heat on this mesh of 175 wavevectors, each with its number of equivalent wavevectors, its frequency, speed and lifetime, and their joint share: branch 2 at q = (1/7, 0, −1/5), ×2, 21 cm⁻¹, 2.4 km/s, 4.1 ps, 4.3%; branch 2 at q = (1/7, 0, 0), ×2, 20 cm⁻¹, 2.5 km/s, 3.7 ps, 4.1%; branch 1 at q = (1/7, 0, 0), ×2, 15 cm⁻¹, 2.2 km/s, 4.5 ps, 3.6%; branch 2 at q = (0, 0, 1/5), ×2, 14 cm⁻¹, 1.8 km/s, 4.7 ps, 2.7%; branch 1 at q = (0, 0, 1/5), ×2, 11 cm⁻¹, 1.4 km/s, 6.1 ps, 2.2%; branch 1 at q = (1/7, −1/5, 0), ×2, 18 cm⁻¹, 2.0 km/s, 1.5 ps, 1.2%; branch 4 at q = (−1/7, 1/5, 2/5), ×2, 47 cm⁻¹, 3.2 km/s, 0.73 ps, 1.0%; branch 4 at q = (1/7, −1/5, 0), ×2, 47 cm⁻¹, 3.4 km/s, 0.41 ps, 1.0%. The modes nearest Γ also stand for the longer waves that the mesh misses, so their shares, and those of the lowest frequencies, depend on the mesh. The four-phonon rates are sampled at random, so the lifetime and share of a mode that is scattered mostly that way can be far off.", "It would be 35% higher without four-phonon scattering, the same with one isotope of each element, and the same by relaxation times, which treat every collision as resisting the flow. Tunnelling between modes gives 86% of it, or 0.56 W/(m K), which is left out of the shares of the heat above. In grains of 100 nm, whose walls scatter every phonon, it is 0.65 W/(m K), or 98% as much. That includes 0.56 W/(m K) of tunnelling, which was calculated again with the walls' scattering added to the modes' widths. Of the heat in those grains, tunnelling aside, half is carried below 127 cm⁻¹ and nine tenths below 652, and the lowest three branches carry 26%. With tunnelling, the conductivity within such a grain is 0.69 W/(m K) along a, 0.68 along b and 0.57 along c. Tunnelling isn't calculated again for the mean values without four-phonon scattering and with one isotope of each element, but is held at 0.56 W/(m K).", "By the fitted force constants, the lowest optical mode at Γ is 26 cm⁻¹, moving the atoms mostly along a, with 49% of its kinetic energy on As (26% on As1 and 18% on As4), 39% on O (33% on O2) and 12% on Nd; and the lowest mode of the waves that double the cell, at q = (0, 0, 1/2), is 20 cm⁻¹, with 46% of its kinetic energy on Nd (23% on Nd2 and 23% on Nd1), 34% on As (12% on As3 and 12% on As2) and 19% on O. Under 40 cm⁻¹ the fit can be off by tens of cm⁻¹, and can hide a weak instability. A mode can be low because its atoms are heavy, so these shares needn't show which atom is held most loosely.", "At 600 K its phonons are strongly damped. Heat then also shifts their frequencies, which is left out, and can change the value by a third or more. The 4f levels of Nd, which scatter phonons and hold heat in a real crystal, are left out.", "A separate calculation of its harmonic spectrum, by frozen waves, found no imaginary mode at its own wavevectors."]}, "run_times": {"this_property": ["Drawing of randomly displaced supercells: 6 s on 4 vCPUs (Intel Xeon).", "Our DFT code, r²SCAN single point, 146 runs: from 9 s (120 atoms, 2 k-points) to 2.3 min (150 atoms, 6 k-points) on 16 vCPUs, summing to 88 min.", "Our DFT code, r²SCAN DFPT permittivity and Born charges with their ground state (30 atoms, 24 k-points, 192-point k-mesh for the field's response in a reduced basis): 9.1 min on 16 vCPUs (AMD EPYC).", "phono3py and FourPhonon, phonon Boltzmann transport with three-phonon scattering and randomly sampled four-phonon processes, after a fit of force constants to given forces (30 atoms, 175 three-phonon q-points): 28 min on 32 vCPUs (AMD EPYC).", "Together these used 41 vCPU-hours."]}}